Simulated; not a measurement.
{"step": "MoHCp2* → MoCp2* + H*", "abbreviations": {"Cp": "cyclopentadienyl, C5H5"}, "face": "β-Mo₂N(001)", "about": "Part of a network of reactions for the thermal atomic layer deposition of Mo2N on itself. The slab was cut from the crystal at rev-vdW-DF2's lattice (a = 4.244, c = 7.987 Å), and is 10.3 Å thick, with its lowest 67% of atoms held and Mo and N outermost. In rev-vdW-DF2 it had the lowest surface energy of 12 endings with the film's own formula, of 8 low-index faces that aren't polar, each in its smallest cell. In rev-vdW-DF2's tests of this slab with Cl, CO and an adatom, a finer k-mesh than the energies' moved an energy of adsorption by up to 0.03 eV (1.3%), a wider cell (where the site was the same) by 0.01 eV (0.4%), and more held layers by 0.01 eV (0.6%), where the percentages are of those energies' mean size. In rev-vdW-DF2 3.5% of the bulk crystal's phonon modes are imaginary, down to 125i cm⁻¹, so it may distort, though this slab didn't. By that functional's static energies this ending would take up more N wherever the film is stable, so a lone fragment here binds to a face that would probably be partly covered. Vibrations are taken on a rigid slab, so by the reduced mass the stretch of a bond to one of its N, other than H's, can be a quarter or more too low. The film is taken to be this form of the crystal, though it may grow in another, or be amorphous.", "method": "Plane-wave PAW DFT in our DFT code. rev-vdW-DF2 made the structures and vibrations, from starts that learned potentials proposed, and r²SCAN+rVV10, optB88-vdW and RPBE are single points on those structures. optB88-vdW is close kin to rev-vdW-DF2, so their agreement shows little, and RPBE has no dispersion, so it binds large fragments too weakly. A star marks what is adsorbed. Each fragment is alone in its cell on a clean face, where a film that grows is crowded and rough. Energies are electronic, with no zero-point energy unless they say so. The slab is Mo108N54, with its lowest 108 atoms held, in a cell of 1.62 nm² by 27.5 Å, with a dipole correction. Its k-mesh is 2×2 shifted for structures and 2×2 shifted for energies, which are extrapolated from a Gaussian smearing of 0.2 eV. Each energy had a search for lower electronic states. rev-vdW-DF2's also tested for a magnet, and the other methods have spin only where it found one. Wavenumbers are with the slab held still, so by the reduced mass the stretch of a bond to one of its atoms is too low, by up to about half where that atom is much the lighter. Reactants and products are each at their lowest found, and apart, from runs that aren't among those timed here. Atoms count as bonded within 1.22 times the sum of their covalent radii plus 0.1 Å, and hollows of different stacking aren't told apart.", "search": "The learned potential PET-MAD began 18 scans and 40 guesses with the bonds half made, and refined the lowest, which it also tried at 24 other places. Another learned potential climbed from 32 copies of the lowest tops. DFT tried 3 of the lowest paths, and a lower one may exist. Moves between sites and conformers are taken to be faster than the step. One calculator jumped between all these structures, which is the likely cause of any warning on its trajectory's energy.", "known_errors": ["Against 15 barriers of small molecules on Ru, Rh, Ir and NiAl, derived from measurements (three are those of functionals that match molecular beams, one of them RPBE), the mean absolute error was 0.41 eV (46% of the mean size) in rev-vdW-DF2, 0.50 (55%) in r²SCAN+rVV10, 0.35 (39%) in optB88-vdW and 0.16 (18%) in RPBE. On average rev-vdW-DF2 put the 7 from the gas 0.56 eV (77%) too low, the 5 splittings on the surface 0.29 eV (31%) too low and the 3 recombinations 0.28 eV (22%) too high. In rev-vdW-DF2, 29 differences between them of over 0.2 eV (0.87 on average) were 58% off, and 86% had the right sign. So rev-vdW-DF2 missed our pass mark (0.2 eV and 25%, with differences under 50% off and 85% right in sign). RPBE met it. Trends between faces are barely tested. No measured case had a halogen, a precursor or a large ligand, or was on Mo or a silicide.", "In all 26 whole reactions that were checked against tabulated enthalpies (of metal halides, carbonyls and RuO₄), all four methods put the way from the gaseous precursor to the film too far uphill, by a mean 1.6 to 1.9 eV a molecule (47% to 57% of the mean size). Their spread doesn't show this error, and how it's shared among the steps is unknown.", "A random 162 steps were searched again on PET-MAD alone, about three times as hard and from another seed. In rev-vdW-DF2 its top was over 0.1 eV lower (about 14% of a typical barrier) in 24, and that much higher in 11. Only 10 of the lower ones were converged saddles that lead to the products, and those were at most 0.5 eV lower.", "As a test of the program alone, VASP made r²SCAN+rVV10 single points on the same structures for 1099 steps of smaller fragments without spin. Its barriers differed from our DFT code's by a mean 0.004 eV (0.6% of their mean size), and by at most 0.03."], "outcome": "The top is a saddle that was converged on DFT's forces, with a negative curvature along its mode. DFT relaxations from its two sides gave the structures before and after it. Those could stop at 0.05 eV/Å, so either may be a shelf and no true minimum.", "top_above_the_reactants_eV": {"rev-vdW-DF2": 0.3, "r²SCAN+rVV10": 0.29, "optB88-vdW": 0.31, "RPBE": 0.33, "range": "0.04 eV, 13% of their mean size (0.02 eV without RPBE)"}, "reaction_energy_eV": {"rev-vdW-DF2": -0.16, "r²SCAN+rVV10": -0.17, "optB88-vdW": -0.14, "RPBE": -0.24, "range": "0.10 eV, 56% of their mean size (0.03 eV without RPBE)", "signs": "agree"}, "rates": {"about": "By transition-state theory, at kT/h over the highest in free energy of the top and the two sides, with no tunnelling, diffusion or count of equivalent paths. Where two fragments meet, a constant is per site, and is to be multiplied by both coverages. The adsorbate's atoms vibrate harmonically on a rigid slab, with imaginary modes and those under 50 cm⁻¹ raised to that, which understates the entropy of what is loosely bound.", "°C": [200, 300, 400], "forward": {"rev-vdW-DF2_zero_point_change_to_the_top_eV": -0.06, "rev-vdW-DF2_prefactor_over_the_top_at_300_°C_per_s": "4.5e+12", "log10_rate_constant_per_s": {"rev-vdW-DF2": [10.1, 10.6, 10.9], "r²SCAN+rVV10": [10.2, 10.7, 11.0], "optB88-vdW": [10.0, 10.5, 10.8], "RPBE": [9.7, 10.2, 10.6], "range": [0.5, 0.5, 0.4], "range_without_RPBE": [0.2, 0.2, 0.2]}}, "backward": {"rev-vdW-DF2_zero_point_change_to_the_top_eV": -0.05, "rev-vdW-DF2_prefactor_over_the_top_at_300_°C_per_s": "8.7e+12", "log10_rate_constant_per_s": {"rev-vdW-DF2": [8.5, 9.3, 9.9], "r²SCAN+rVV10": [8.5, 9.4, 9.9], "optB88-vdW": [8.6, 9.4, 10.0], "RPBE": [7.2, 8.3, 9.0], "range": [1.4, 1.1, 1.0], "range_without_RPBE": [0.1, 0.1, 0.1]}}}, "in_rev-vdW-DF2": {"apart": {"MoHCp2*": "Mo to 4 Mo; C to 1 Mo (×5); C to 2 Mo; H to 1 Mo", "MoCp2*": "Mo to 4 Mo and 1 N; C to 2 Mo (×2); H to 1 Mo (×2); C to 1 Mo (×2)", "H*": "H to 4 Mo"}, "along_the_path": {"before": {"eV_against_the_top_on_the_structures_mesh": -0.3, "parting_Mo1–H22_Å": 1.84, "bonded": "Mo to 4 Mo; C to 2 Mo (×2); H to 1 Mo (×3); C to 1 Mo (×3)"}, "top": {"eV_against_the_top_on_the_structures_mesh": 0.0, "parting_Mo1–H22_Å": 2.79, "bonded": "Mo to 4 Mo; C to 2 Mo (×2); H to 1 Mo (×3); C to 1 Mo (×3)"}, "after": {"eV_against_the_top_on_the_structures_mesh": -0.18, "parting_Mo1–H22_Å": 3.74, "bonded": "Mo to 4 Mo; C to 2 Mo (×2); H to 1 Mo (×2); C to 1 Mo (×3); H to 2 Mo"}}, "at_the_top": {"bonds_to_the_slab_Å": {"Mo1–Mo(s)": [2.67, 2.7, 2.76, 2.92], "C2–Mo(s)": [2.31, 2.36], "H3–Mo(s)": [2.15], "C4–Mo(s)": [2.33, 2.4], "H5–Mo(s)": [2.17], "C6–Mo(s)": [2.44], "C10–Mo(s)": [2.3], "C12–Mo(s)": [2.48], "H22–Mo(s)": [1.78]}, "own_bonds_Å": {"C2–H3": 1.14, "C2–C4": 1.48, "C4–C6": 1.47, "C6–C8": 1.39, "Mo1–C10": 2.41, "C2–C10": 1.51, "C8–C10": 1.46, "Mo1–H11": 2.17, "Mo1–C12": 2.28, "Mo1–C14": 2.32, "C12–C14": 1.45, "Mo1–C16": 2.34, "C14–C16": 1.42, "Mo1–C18": 2.34, "C16–C18": 1.43, "Mo1–C20": 2.32, "C12–C20": 1.44, "C18–C20": 1.42}, "bader_charge_e": -1.14, "bader_charges_e": {"Mo1": 0.69, "C2": -0.29, "C4": -0.27, "C6": -0.17, "C8": -0.02, "C10": -0.3, "C12": -0.26, "C14": -0.13, "C16": -0.14, "C18": -0.13, "C20": -0.11}, "work_function_eV": {"clean": 4.16, "with_it": 3.65}, "d_band_centre_of_the_bonded_atoms_when_clean_eV": -0.32, "largest_move_of_a_slab_atom_Å": 0.24, "wavenumbers_cm-1": "227i 74 105 128 134 140 157 168 181 228 254 286 303 320 321 337 518 532 554 567 587 676 736 766 771 778 787 793 808 816 839 858 876 906 912 932 940 965 984 1009 1023 1026 1041 1060 1086 1143 1171 1213 1233 1308 1318 1346 1382 1392 1410 1598 2513 2648 2683 2740 3100 3120 3122 3135 3156 3166", "structure_Å": "Mo1 0.00 0.00 1.57; C2 3.57 -0.50 1.43; H3 3.77 -1.55 1.84; C4 4.67 0.49 1.51; H5 5.70 0.15 1.81; C6 4.15 1.66 2.24; H7 4.75 2.49 2.61; C8 2.82 1.43 2.57; H9 2.18 2.13 3.10; C10 2.36 0.15 2.05; H11 1.76 -0.51 2.73; C12 -2.19 -0.09 2.23; H13 -3.19 -0.08 1.72; C14 -1.54 -1.26 2.76; H15 -1.82 -2.29 2.55; C16 -0.56 -0.82 3.69; H17 0.11 -1.47 4.26; C18 -0.59 0.61 3.75; H19 0.05 1.24 4.36; C20 -1.60 1.07 2.86; H21 -1.89 2.10 2.68; H22 0.16 2.79 1.45; Mo(s) -2.28 0.03 -0.25; Mo(s) 1.98 0.05 -0.21; Mo(s) -0.19 -2.04 -0.19; Mo(s) -0.19 2.14 -0.17; Mo(s) 4.06 -2.01 -0.24; Mo(s) 6.16 0.03 -0.31; Mo(s) 4.22 2.05 -0.17"}}, "notes": ["Whatever has over nine atoms other than H is in a wider cell than the rest. Each energy is taken against its own cell's clean slab."], "doubts": ["Some of these results are doubtful; see the notes after them."], "notes_on_the_results": {"doubts": ["MoHCp2* has a ring that lies on the slab, and holds its Mo by only one carbon, so it's well on the way to splitting.", "MoCp2* has a ring that lies on the slab, and holds its Mo by only one carbon, so it's well on the way to splitting."]}, "run_times": ["a search for a fragment's poses with the learned potential PET-MAD (184 atoms): 2,629 s on 16 vCPUs (Intel Xeon).", "a search for a step's saddles with the learned potential PET-MAD (184 atoms): 1,444 s on 16 vCPUs (Intel Xeon).", "rev-vdW-DF2 search for a saddle and its ends in our DFT code, with the learned potential PET-MAD choosing the steps, 2 runs (184 atoms): 1,341 to 1,934 s each on 16 vCPUs (AMD EPYC).", "rev-vdW-DF2 relaxation of a slab in our DFT code (162 atoms): 446 s on 16 vCPUs (Intel Xeon).", "rev-vdW-DF2 single point on a slab in our DFT code, with a search for lower electronic states, 3 runs (162 to 184 atoms): 73 to 807 s each on 16 vCPUs (AMD EPYC, Intel Xeon).", "r²SCAN+rVV10 single point on a slab in our DFT code, with a search for lower electronic states, 2 runs (162 to 184 atoms): 229 to 248 s each on 16 vCPUs (AMD EPYC).", "optB88-vdW single point on a slab in our DFT code, with a search for lower electronic states, 2 runs (162 to 184 atoms): 88 to 229 s each on 16 vCPUs (Intel Xeon).", "RPBE single point on a slab in our DFT code, with a search for lower electronic states, 2 runs (162 to 184 atoms): 68 to 159 s each on 16 vCPUs (AMD EPYC, Intel Xeon).", "searches for saddles and their ends with a learned potential, and not DFT (184 atoms): 49 s on one shared H100.", "rev-vdW-DF2 force constants of an adsorbate by finite differences in our DFT code, 4 runs (184 atoms): 1,663 to 3,010 s each on 16 vCPUs (AMD EPYC, Intel Xeon)."]}